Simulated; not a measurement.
{"formula": "AuVTe4", "space_group": "P2/m", "property": "plasma frequency and Fermi velocity", "method": {"name": "r²SCAN+rVV10", "program": "The DFT code and BoltzTraP2 26.3.1", "known_error": "In our tests on 28 metals, its plasma frequencies missed the measured ones by 13% in the median and were mostly too high, most of all in the magnets Fe and FeSn, at 1.7 and 2.6 times the measured."}, "notes": ["BoltzTraP2 interpolated the bands from 1278 irreducible k-points. The sums over the Fermi surface are at 300 K, without spin–orbit coupling. The plasma frequency is Drude's, unscreened. All electrons are taken to have one mean free path λ, which isn't calculated. Correlations that make electrons heavier are left out.", "These are the figures of the magnetic order that is given, and can change much with that order.", "The remaining notes are on the crystal's structure and ground state.", "r²SCAN+rVV10 can give a metal moments that are too large, or that the real one lacks, and can choose the wrong order."], "caution": "Some of these results are doubtful; see the notes after them.", "values": {"plasma_frequency_eV": 1.16, "rms_fermi_velocity_1e5_m_per_s": 2.67, "resistivity_times_mean_free_path_1e-16_ohm_m2": 118, "lowest_plasma_frequency_eV": 0.53, "highest_plasma_frequency_eV": 1.46, "resistivity_times_mean_free_path_along_best_axis_1e-16_ohm_m2": 74.7, "resistivity_times_mean_free_path_along_worst_axis_1e-16_ohm_m2": 459}, "structure": {"cell": {"a": 5.625, "b": 3.959, "c": 7.486, "beta": 89.15}, "sites": [["Au", "1a", 0, 0, 0], ["V", "1f", 0, 0.5, 0.5], ["Te", "2m", 0.3031, 0, 0.6219], ["Te", "2n", 0.2255, 0.5, 0.169]], "relaxed_in": "r²SCAN+rVV10", "starting_structure": "a calculated one, made by putting other elements into a structure from the Materials Project or the Crystallography Open Database and relaxing it with the learned potential PET-OMat"}, "ground_state": {"method": "r²SCAN+rVV10", "program": "dft", "energy_above_hull_meV_per_atom": 34, "magnetic_order": "antiferromagnetic"}, "notes_on_the_results": {"notes": ["The plasma frequency is 1.46 eV along b, 1.27 along [101] and 0.53 at 15° from [10−1], with a root mean square of 1.16. On their own k-mesh, these sums have 0.20 states per eV and atom at the Fermi level.", "The resistivity times λ is 74.7 × 10⁻¹⁶ Ω m² along b, 102 at 2° from [101] and 459 at 15° from [10−1], with a harmonic mean of 118.", "In this method it has few carriers, whose number rests on a slight overlap of the bands, so these figures are only rough.", "The remaining notes are on the crystal's structure and ground state.", "Spin–orbit coupling takes the ground state's density of states at the Fermi level from 0.25 to 0.43 per eV per atom."]}, "run_times": {"this_property": ["r²SCAN+rVV10 single point with band energies, 8 runs (12 atoms, 294 k-points, spin-polarised): from 51 s (bands at 180 k-points) to 94 s (bands at 639 k-points) on 16 vCPUs (AMD EPYC), summing to 10 min.", "BoltzTraP2, band interpolation and Boltzmann transport, 4 runs (12 atoms, 14 bands): from 2 s (70 irreducible k-points) to 7 s (1,278 irreducible k-points) on 4 vCPUs (AMD EPYC), summing to 19 s.", "Together these used 2.7 vCPU-hours."]}}